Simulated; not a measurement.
{"formula": "Hf2WAl", "space_group": "P4/mmm", "property": "plasma frequency and Fermi velocity", "method": {"name": "r²SCAN", "program": "The DFT code and BoltzTraP2 26.3.1", "known_error": "In our tests on 28 metals, its plasma frequencies missed the measured ones by 13% in the median and were mostly too high, most of all in the magnets Fe and FeSn, at 1.7 and 2.6 times the measured."}, "notes": ["BoltzTraP2 interpolated the bands from 252 irreducible k-points. The sums over the Fermi surface are at 300 K, without spin–orbit coupling. The plasma frequency is Drude's, unscreened. All electrons are taken to have one mean free path λ, which isn't calculated. Correlations that make electrons heavier are left out."], "structure": {"cell": {"a": 3.411, "c": 6.408}, "sites": [["Hf", "2g", 0, 0, 0.2393], ["W", "1c", 0.5, 0.5, 0], ["Al", "1d", 0.5, 0.5, 0.5]], "relaxed_in": "r²SCAN", "starting_structure": "a calculated one from the Alexandria database"}, "values": {"plasma_frequency_eV": 4.28, "rms_fermi_velocity_1e5_m_per_s": 5.3, "resistivity_times_mean_free_path_1e-16_ohm_m2": 14.6, "lowest_plasma_frequency_eV": 3.4, "highest_plasma_frequency_eV": 4.66, "resistivity_times_mean_free_path_along_best_axis_1e-16_ohm_m2": 12.4, "resistivity_times_mean_free_path_along_worst_axis_1e-16_ohm_m2": 22.4}, "ground_state": {"method": "r²SCAN", "program": "dft", "energy_above_hull_meV_per_atom": 90, "magnetic_order": "none"}, "notes_on_the_results": {"notes": ["The plasma frequency is 4.66 eV in the ab plane and 3.40 along c, with a root mean square of 4.28. On their own k-mesh, these sums have 0.47 states per eV and atom at the Fermi level.", "The resistivity times λ is 12.4 × 10⁻¹⁶ Ω m² in the ab plane and 22.4 along c, with a harmonic mean of 14.6."]}, "run_times": {"this_property": ["r²SCAN single point with band energies, 3 runs (4 atoms, 576 k-points): from 6 s (bands at 105 k-points) to 24 s (bands at 320 k-points) on 4 vCPUs, summing to 39 s.", "BoltzTraP2, band interpolation and Boltzmann transport, 2 runs (4 atoms, 5 bands): 6 s (105 irreducible k-points) and 6 s (252 irreducible k-points) on 4 vCPUs (Intel Xeon).", "Together these used 3.4 vCPU-minutes."]}}